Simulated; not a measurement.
{"formula": "MgFe2PdO6", "space_group": "R3", "property": "barrier to an ion's migration", "of": {"ion": "Mg", "charge": 2, "mechanism": "interstitial", "path": "the easiest"}, "method": {"name": "HSE06 in a supercell, on paths from nudged elastic bands in the learned potential PET-OMat", "program": "The DFT code, with UPET 0.3.1 and ASE 3.30 for the paths", "known_error": "In our tests on 21 barriers of charged defects in insulators, nearly all of them vacancies, HSE06 missed the measured one by 0.16 eV on average and was too low in 17, where r²SCAN missed by 0.13 eV; none of those tests was on a magnet."}, "notes": ["The barrier is the least energy, above the lowest form of one isolated interstitial, at which the hops that were found join into an endless path. The energy to make the interstitial, its binding to other defects, and zero-point motion are left out.", "The potential's own figures, the hops' lengths and the size corrections come from structures that the learned potential PET-OMat relaxed and DFT didn't. The potential was trained on PBE, and has no notion of charge.", "Each energy has its own size correction, for the strain between the defect and its periodic copies, which the potential finds in a cell of 320 atoms.", "HSE06 samples the supercell's whole zone with one special k-point.", "The search follows a limited number of forms and hops, and can miss a lower path.", "Fixed settings of the search for hops, unless a run says otherwise: BFGS relaxes the defect's forms to 0.015 eV/Å or for 150 steps, whichever comes first. Each hop is first relaxed halfway along, in up to 5 of the roomiest ways past the atoms in between. Only hops that may bear on a barrier, and a few more, get a band, by one of those ways. Another way gets one only if its middle lies below that band's top, so a lower way can be missed. A band starts with 5 to 9 images between its ends, and has springs of 1 eV/Å² and the improved tangent. FIRE moves it to 0.3 eV/Å or for 25 steps, and then, with its top image climbing and looser limits for the others, to 0.04 eV/Å or for 80 steps. A band that passes a resting place is split there. A top image that hasn't settled is then moved on its own, by BFGS. A hop is given up if its ends relax to other places, if over 0.12 eV/Å is left on its top image, or if an atom jumps over 2.2 Å between images. In a larger cell BFGS relaxes each form and saddle to 0.01 eV/Å or for 110 steps, with a saddle kept from moving along its unstable mode, or along its band if none is found. It counts as lost there if its fastest atom's distance to one of its 4 nearest neighbours changes by over 0.3 Å. Any band still running 120 minutes into the search is stopped, and so is any relaxation at 180 minutes.", "Fixed settings of the denser bands in PET-OMat: up to 12 hops that still have no saddle, and may decide the easiest path or the barrier that was asked for, get such bands from two starts, and keep the lower. Those have 7 to 35 images between their ends, whatever number the run has set, and springs of 5 eV/Å². FIRE moves them whole for up to 250 steps, and only then do their top images climb, by BFGS. They are given up 220 minutes into the search, and in this potential the search's other two limits on time are 180 minutes longer than usual.", "Fixed settings of DFT's correction of a hop: it takes up to 10 quasi-Newton steps, which start from the potential's force constants and move no atom over 0.2 Å. They end once the next is predicted to change the energy by under 0.02 eV, or 0.06 after the last that is allowed, and that change is added. A saddle whose first forces reach 0.15 eV/Å (rms) is also tested by a step off it, if any step is left. HSE06 takes its own such steps after the semilocal functional's, from that one's geometry and force constants wherever it has settled the cell.", "The remaining notes are on the crystal's structure and ground state.", "In our tests on oxides, the gap in r²SCAN with a U missed measured ones by 0.5 eV on average, and was about as often too wide as too narrow.", "r²SCAN+U can choose the wrong magnetic order, or give one to a crystal that really has none."], "caution": "Some of these results are doubtful; see the notes after them.", "values": {"barrier_eV": 2.23, "path_crosses_the_crystal": "in the ab plane", "hops_calculated_in_DFT": [{"between": "form A and form B", "atoms_move_in_step": false, "atoms_move_by_Å": [2.95, 1.99], "saddle_above_the_lowest_form_eV": 2.23}], "neighbours_of_the_ion_that_moves_farthest": {"at_the_limiting_saddle": "2 O at 1.83 Å, 3 more O at 2.16 to 2.36 Å and 3 Fe at 2.55 to 2.93 Å", "nearest_other_atom_there": "Pd at 2.56 Å", "nearest_O_there_had_they_not_moved": "1.37 to 1.62 Å", "nearest_O_when_it_is_on_its_lattice_site": "6 at 2.02 to 2.13 Å"}, "size_correction_in_the_barrier_eV": 0.0, "by_the_learned_potential_alone": {"barrier_eV": 2.1, "energies_along_the_limiting_hop_without_size_correction_eV": [0.0, 0.64, 1.71, 2.1, 1.87, 1.21, 1.13, 0.87, 0.3], "limiting_hop_bows_by_Å": 0.1}}, "structure": {"cell": {"a": 5.089, "c": 13.796}, "sites": [["Mg", "3a", 0, 0, 0], ["Fe", "3a", 0, 0, 0.2067], ["Fe", "3a", 0, 0, 0.493], ["Pd", "3a", 0, 0, 0.6968], ["O", "9b", 0.03, 0.3561, 0.7712], ["O", "9b", 0.0375, 0.6759, 0.2694]], "relaxed_in": "r²SCAN+U (U = 2.5 eV on Fe)", "starting_structure": "a calculated one, made by putting other elements into a structure from the Materials Project or the Crystallography Open Database and relaxing it with the learned potential PET-OMat"}, "ground_state": {"method": "r²SCAN+U", "program": "dft", "energy_above_hull_meV_per_atom": 34, "magnetic_order": "antiferromagnetic"}, "notes_on_the_results": {"notes": ["The supercell has 80 atoms and repeats every 10.2 Å, with the crystal's lattice held. The interstitial is made by adding Mg²⁺, against a uniform background charge, so no polaron goes with it. The lattice is r²SCAN+U's, and HSE06's own could give another barrier. The potential has no notion of charge, so its own energies may be those of another charge.", "As the potential relaxes it, without DFT, the interstitial can rest in several forms. Form A is at (0.67, 0.33, 0.19), with 6 O at 2.04 Å, 1 Pd at 2.41 Å and 1 Mg at 2.39 Å. Form B, which is 0.29 eV higher, is at (0.33, 0.67, 0.02), with 6 O at 2.02 to 2.05 Å and 2 Fe at 2.38 to 2.42 Å.", "For comparison, r²SCAN+U by the DFT code puts the limiting saddle 2.27 eV above the same form of the interstitial, with the same correction for the cell's size, where HSE06 has 2.23.", "The supercell's net moment is 0.0 μB with the interstitial at rest, and 0.0 at the saddle. Each was started from one pattern of spins, and other states of the spins or orbitals, which weren't searched, could shift the barrier.", "On the interstitial as r²SCAN+U had relaxed it, HSE06 found forces of 0.23 eV/Å (rms), and took 1 step, which moved atoms by up to 0.03 Å. On the saddle as r²SCAN+U had relaxed it, HSE06 found forces of 0.24 eV/Å (rms), and took 1 step, which moved atoms by up to 0.05 Å.", "Of 9 candidate hops, the potential has a finished band for each. With no correction for the cell's size, it has the limiting hop's top at 2.10 eV. The lowest hops that this calculation left to the potential are one from form A to form B, of 3.75 Å along ⟨2 −2 1⟩, with its top at 3.59 eV; one from form A to form A, of 5.09 Å along a, at 3.63 eV; one from form A to form B, of 3.71 Å along ⟨2 −2 1⟩, at 3.68 eV.", "To the potential this lattice is squeezed, with a mean pressure of 5.6 GPa, which can shift its own values. PET-OMat learned the oxides and fluorides of Fe with a Hubbard U. PET-OMat takes no spins as input, and learned mostly from parallel ones.", "In the supercell the potential has 2.10 eV for the saddle that limits its own easiest path, and on the same structures, with no atom moved, a second potential, MACE-MPA-0, has 1.96 eV."]}, "run_times": {"this_property": ["PBEsol+U single point (20 atoms, 16 k-points, spin-polarised): 5 s on 4 vCPUs (Intel Xeon).", "HSE06 single point, 7 runs (spin-polarised): from 17 s (20 atoms, 16 k-points) to 2.1 min (81 atoms, 1 k-point, charged cell) on 16 vCPUs (Intel Xeon), summing to 10 min.", "r²SCAN+U single point, 5 runs (spin-polarised): from 6 s (20 atoms, 16 k-points) to 58 s (81 atoms, 1 k-point, charged cell) on 4 vCPUs, summing to 3.1 min.", "The learned potential PET-OMat, relaxations and nudged elastic bands for an interstitial's hops, then single points of the smaller cell in MACE-MPA-0 (81 atoms, at least 9 paths, minima and saddles relaxed again with 321 atoms): 55 min on 16 vCPUs (AMD EPYC).", "The learned potential PET-OMat, finite-difference Hessian to precondition DFT's steps, 2 runs (81 atoms): 82 to 83 s each on 4 vCPUs (AMD EPYC).", "Together these used 18 vCPU-hours."]}}